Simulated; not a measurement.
{"formula": "BaRuO3", "space_group": "Pm-3m", "property": "plasma frequency and Fermi velocity", "method": {"name": "r²SCAN", "program": "The DFT code and BoltzTraP2 26.3.1", "known_error": "In our tests on 28 metals, its plasma frequencies missed the measured ones by 13% in the median and were mostly too high, most of all in the magnets Fe and FeSn, at 1.7 and 2.6 times the measured."}, "notes": ["BoltzTraP2 interpolated the bands from 292 irreducible k-points. The sums over the Fermi surface are at 300 K, without spin–orbit coupling. The plasma frequency is Drude's, unscreened. All electrons are taken to have one mean free path λ, which isn't calculated. Correlations that make electrons heavier are left out.", "These are the figures of the magnetic order that is given, and can change much with that order.", "The remaining notes are on the crystal's structure and ground state.", "Without a U, r²SCAN can turn an insulating oxide or halide with moments into a metal.", "r²SCAN can give a metal moments that are too large, or that the real one lacks, and can choose the wrong order."], "caution": "The crystal's structure or ground state is in some doubt; see the notes after the results.", "values": {"plasma_frequency_eV": 4.22, "rms_fermi_velocity_1e5_m_per_s": 6.0, "resistivity_times_mean_free_path_1e-16_ohm_m2": 16.7, "spin_polarisation_of_current_percent": -38}, "structure": {"cell": {"a": 4.02}, "sites": [["Ba", "1a", 0, 0, 0], ["Ru", "1b", 0.5, 0.5, 0.5], ["O", "3c", 0, 0.5, 0.5]], "relaxed_in": "r²SCAN", "starting_structure": "a calculated one from the Open Quantum Materials Database"}, "ground_state": {"method": "r²SCAN", "program": "dft", "energy_above_hull_meV_per_atom": 32, "magnetic_order": "ferromagnetic"}, "notes_on_the_results": {"notes": ["The mean plasma frequency is 2.34 eV for the majority spin and 3.51 eV for the minority spin, which add in squares. In these sums the two spins have 0.05 and 0.19 states per eV and atom, with root-mean-square velocities of 7.27 and 5.62 × 10⁵ m/s. With one relaxation time, the current's spin polarisation is 38%, in favour of the minority spin.", "The remaining notes are on the crystal's structure and ground state.", "The crystal's relaxation began in space group Pnma with 20 atoms in the primitive cell, and ended within 0.03 Å of the higher symmetry of space group Pm-3m.", "The crystal lies 32 meV per atom above another structure of this formula, one from the Materials Project in space group P6_3/mmc.", "The ground state leaves out spin–orbit coupling, which is strong on Ru, and can change or remove the moments, and with them the order and any gap."]}, "run_times": {"this_property": ["r²SCAN single point with band energies (5 atoms, 1,296 k-points, bands at 115 k-points, spin-polarised): 21 s on 4 vCPUs (AMD EPYC).", "r²SCAN single point with band energies, 2 runs (5 atoms, 1,296 k-points, spin-polarised): 12 s (bands at 292 k-points) and 12 s (bands at 320 k-points) on 16 vCPUs (AMD EPYC).", "BoltzTraP2, band interpolation and Boltzmann transport, 2 runs (5 atoms, 9 bands): 9 s (115 irreducible k-points) and 10 s (292 irreducible k-points) on 4 vCPUs (AMD EPYC).", "Together these used 9.1 vCPU-minutes."]}}